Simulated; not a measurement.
{"formula": "Sr3SnTe4", "space_group": "P4/mmm", "property": "large polarons", "method": {"name": "r²SCAN+rVV10, by Fröhlich's model and Feynman's solution of it, from the band masses, the Born charges and the vibrations at Γ, with the response to a field in r²SCAN", "program": "dft", "known_error": "In our tests on six simple semiconductors and halides, the electrons' coupling lay within 20% of the value that follows from measurements in five (listed by Devreese, arXiv:cond-mat/0004497) and was half of it in CuCl (whose measured phonon we took from memory), and holes, edges of d or f bands and compounds of Pb, Bi or Po weren't tested."}, "notes": ["The values leave out spin–orbit coupling.", "The remaining notes are on the crystal's structure and ground state.", "Without spin–orbit coupling, a narrow gap in r²SCAN+rVV10 of a compound of Sb, Te, Hg or Tl can be too wide as well as too narrow.", "With spin–orbit coupling a gap in r²SCAN+rVV10 is usually too narrow, so it needn't be nearer the real one than the gap without."], "caution": "Some of these results are doubtful; see the notes after them.", "values": {"electron_frohlich_coupling": null, "electron_polaron_binding_meV": null, "electron_polaron_mass_m_e": null, "hole_frohlich_coupling": null, "hole_polaron_binding_meV": null, "hole_polaron_mass_m_e": null, "mean_longitudinal_polar_phonon_meV": null}, "structure": {"cell": {"a": 4.657, "c": 13.226}, "sites": [["Sr", "1a", 0, 0, 0], ["Sr", "2h", 0.5, 0.5, 0.2523], ["Sn", "1b", 0, 0, 0.5], ["Te", "1c", 0.5, 0.5, 0], ["Te", "1d", 0.5, 0.5, 0.5], ["Te", "2g", 0, 0, 0.2547]], "relaxed_in": "r²SCAN+rVV10", "starting_structure": "a calculated one, made by putting other elements into a structure from the Materials Project or the Crystallography Open Database and relaxing it with the learned potential PET-OMat"}, "ground_state": {"method": "r²SCAN+rVV10", "program": "dft", "energy_above_hull_meV_per_atom": 24, "magnetic_order": "none"}, "notes_on_the_results": {"notes": ["A vibration at Γ is imaginary, at 66i cm⁻¹, so the crystal would distort. That vibration's kinetic energy is 52% Sn and 48% Te. The model can't be solved with that vibration. ε∞, which doesn't depend on the vibrations, is 10.28."]}, "run_times": {"this_property": ["r²SCAN+rVV10 finite-difference Γ-point phonons with their ground state (8 atoms, 100 k-points): 40 s on 16 vCPUs (AMD EPYC).", "r²SCAN DFPT permittivity and Born charges with their ground state (8 atoms, 100 k-points, 363-point k-mesh for the density and further k-points of its own for the field's response): 74 s on 16 vCPUs (AMD EPYC).", "r²SCAN+rVV10 single point with band energies (8 atoms, 100 k-points, bands at 56 k-points): 9 s on 16 vCPUs (AMD EPYC).", "Together these used 33 vCPU-minutes."]}}